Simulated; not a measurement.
{"formula": "AgZn2AlTe4", "space_group": "I-42m", "property": "point defect", "of": {"defect": "N on Te's site"}, "method": {"name": "DD-RSH-CAM supercell at one k-point, with the atoms held where r²SCAN+rVV10 left them after a search in PBEsol, and corrected for its size", "program": "VASP 6.6.1, with our DFT code for the band gap and the permittivities, and pydefect 0.10.1 for the correction", "known_error": "Four deep acceptors' levels were 0.4 to 1.2 eV deeper than measured."}, "notes": ["Charges from +1 to −1 were calculated, in a supercell of 48 atoms whose images lie 11.5 Å apart. There, at one mean-value k-point, away from Γ, VASP relaxed eight defect structures with PBEsol, and then, with r²SCAN+rVV10, the best at each charge that the defect held. A relaxation stops, often at its first step in the second functional, once it is predicted to gain under 4 meV more in the first or 8 meV in the second, and that gain is counted. One that runs out of steps may have up to 50 meV left. The size correction (after Kumagai and Oba) uses a static permittivity of 10.0 to 10.1 by axis.", "Only the nearest neighbours are listed, so longer bonds may be left out.", "A shallow level's depth isn't the hybrid's own, since the model takes its mass and permittivity from the study in r²SCAN.", "The remaining notes are on the crystal's structure and ground state.", "r²SCAN+rVV10 puts Cu's and Ag's filled d levels too high, so such a compound's gap is typically 0.6 to 1.1 eV too narrow, and can close.", "With spin–orbit coupling a gap in r²SCAN+rVV10 is usually too narrow, so it needn't be nearer the real one than the gap without."], "caution": "Some of these results are doubtful; see the notes after them.", "structure": {"cell": {"a": 6.202, "c": 12.129}, "sites": [["Ag", "2a", 0, 0, 0], ["Zn", "4d", 0, 0.5, 0.25], ["Al", "2b", 0, 0, 0.5], ["Te", "8i", 0.2406, 0.2406, 0.3719]], "relaxed_in": "r²SCAN+rVV10", "starting_structure": "a calculated one, made by putting other elements into a structure from the Materials Project or the Crystallography Open Database and relaxing it with the learned potential PET-OMat"}, "values": {"host_band_gap_eV": 2.51, "stable_charges": [0, -1], "transition_levels": [{"charges": "0/-1", "above_valence_band_eV": 0.05, "below_conduction_band_eV": 2.45, "kind": "shallow acceptor"}]}, "ground_state": {"method": "r²SCAN+rVV10", "program": "our DFT code", "energy_above_hull_meV_per_atom": 5, "magnetic_order": "none"}, "notes_on_the_results": {"notes": ["VASP then ran DD-RSH-CAM on three of the defect's structures and on the perfect cell, with the atoms held. Those are the states that were stable in r²SCAN or might become so, and the hybrid hasn't tested any other charge. The valence-band top is the perfect cell's highest level, moved by r²SCAN's step from its k-point to the true top, and the gap of 2.5 eV is DD-RSH-CAM's by our DFT code. These values leave out spin–orbit coupling, which narrows the ground state's gap by 0.22 eV. DD-RSH-CAM's share of exact exchange falls from 100% at short range to 13% at long range, which is the inverse of the crystal's electronic permittivity, and is half way between at 0.4 Å.", "As the Fermi level rises through the gap, the defect's charge goes from 0 to −1. (0/−1) is shallow: no deeper state of its hole was found, and a hydrogen-like model with a calculated band mass of 0.39 free-electron masses binds it by roughly 0.052 eV. No positive state was found to be stable in the gap (though the crossing (+1/−1) lies only 0.18 eV inside the valence band).", "Counting from the valence-band top, the study from r²SCAN+rVV10's energies, in HSE06's gap of 2.1 eV, has (0/−1) shallow, about 0.052 eV from the valence-band top by a hydrogen-like model.", "At a charge of −1, it has 1 Al at 1.84 Å, 2 Zn at 1.97 Å and 1 Ag at 2.30 Å, where Te had 1 Al at 2.62 Å, 2 Zn at 2.65 Å and 1 Ag at 2.76 Å, and 2 Zn atoms have moved 0.7 Å towards the defect's site.", "In DD-RSH-CAM some of the charge is in a band at a charge of 0, so that state is left out.", "These further numbers aren't settled. A state at a charge of 0 isn't counted, since some of the charge is in a band. If it is counted, then by DD-RSH-CAM's own states, at +1, 0 and −1, (0/−1) lies 0.21 eV above the valence-band top. The energy of so spread a hole depends on the cell. At its one k-point, the perfect crystal's highest filled level lies 0.17 eV below the valence-band top, and the hole gains up to 0.21 eV by exchange with itself."]}, "run_times": {"this_property": ["Our DFT code, r²SCAN DFPT permittivity and Born charges with their ground state (8 atoms, 75 k-points, 7×7×7 k-mesh for the density and further k-points of its own for the field's response): 39 s on 16 vCPUs (AMD EPYC).", "Our DFT code, RPA@r²SCAN dielectric matrix at one q-point with its ground state (8 atoms, 4 k-points, 973 empty bands, 150 eV screening cutoff): 31 s on 16 vCPUs (AMD EPYC).", "Our DFT code, DD-RSH-CAM single point (8 atoms, 75 k-points): 55 s on 16 vCPUs (AMD EPYC).", "Our DFT code, DD-RSH-CAM's screened stand-in single point with band energies (8 atoms, 75 k-points, bands at 2 k-points): 93 s on 16 vCPUs (AMD EPYC).", "Our DFT code, r²SCAN single point, 2 runs (8 atoms): 8 s (36 k-points) and 14 s (200 k-points) on 4 vCPUs (Intel Xeon 6975P-C).", "Our DFT code, r²SCAN single point with band energies, 3 runs (8 atoms): from 8 s (36 k-points, bands at 13 k-points) to 22 s (36 k-points, bands at 49 k-points) on 4 vCPUs, summing to 38 s.", "Our DFT code, HSE06 single point with band energies (8 atoms, 75 k-points, bands at 2 k-points): 61 s on 16 vCPUs (Intel Xeon).", "Our DFT code, r²SCAN DFPT Γ-point phonons, permittivity and Born charges with their ground state (8 atoms, 75 k-points, 7×7×7 k-mesh for the density and further k-points of its own for the field's response): 3.4 min on 4 vCPUs (Intel Xeon 6975P-C).", "pydefect, finite-size charge corrections, 9 runs: 2 to 3 s each on 4 vCPUs, summing to 22 s.", "Its runs, timed or not, include those on the perfect crystal, and the semilocal search for the defect's structures."]}}